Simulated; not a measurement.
{"material": "amorphous GeO₂", "defect": "interstitial Cu", "method": "These results are calculated by density functional theory, in the hybrid HSE06 unless a key names another functional. The film is modelled by 6 periodic cells, with no surface, which were chosen from 11 for a low energy and a wide gap. First the learned potential PET-MAD-S 1.6 quenched them from the melt at about 60 K/ps, with springs to keep hot anions from pairing. r²SCAN then aged each by keeping whichever of over 100 local disturbances lowered it, and r²SCAN+rVV10 relaxed it to zero stress. Plain r²SCAN then relaxed its atoms once more. Each site is a random hollow of a cell. The film only relaxes about the defect, and isn't melted or annealed with it, so an impurity that was there during growth may be bonded otherwise. The search can move the defect by a bond or more, and to another place at each charge. Our plane-wave PAW DFT code relaxed each charge at fixed volume and spin, first in r²SCAN (500 eV) from distorted starts and from the neighbouring charges' structures, and then in HSE06 (450 eV) from the best of those, at the k-point (¼, ¼, ¼), with Γ too for the band edges. Spin–orbit coupling and zero-point motion are left out. Charged cells have Kumagai and Oba's correction, and vertical levels that of Gake et al., both in our own code, with the film's dielectric constants from perturbation theory in r²SCAN, at Γ in one to three of its cells.", "known_error": "In our tests, mostly on vacancies, H and main-group guests in oxides and nitrides, a site's thermodynamic level in HSE06 moved by 0.05 eV in VASP at the same structures (root mean square), by 0.2 in a cell four times as large, and by 0.2 with 60% more starts, which moved a mean of six sites by 0.1. Most hardly moved, and a few by 1 eV or more. Those starts moved HSE06's vertical levels by 0.4 eV, and formation energies in both HSE06 and r²SCAN by 0.2, apart from two sites in Si₃N₄. Where we compared them, HSE06's gaps of such cells lay from about 1.5 eV under measured ones (SiO₂ and AlN) to about 1 over (Nb₂O₅), so whether a level near an edge is in a real film's gap isn't settled.", "check_against_measurements": "In HSE06, eleven vertical levels in amorphous oxides were 0.9 eV from measured absorption, photoemission and detrapping energies (root mean square), which misses our bar of 0.6, though an absorption also has the attraction that these leave out. The error in a change was 1.2 eV, against 2.1 for predicting none. HSE06's thermodynamic levels in two silicate glasses failed against redox potentials in melts: under 80% of pairs were in order, and changes were worse than predicting none. A melt compensates each charge and these cells don't, and the errors follow the defect's charge, by about 1 eV for each unit.", "definitions": "A level is the Fermi level at which two relaxed charges are equal in energy, whatever barrier lies between them. A vertical level keeps the atoms of its first charge, and has no attraction between electron and hole. Each method's edges are its own highest filled and lowest empty levels of the same cell with nothing added. They can be tail states, and they and the film's own traps can lie on the miscoordinated atoms that a fast quench leaves. U is the level at which a charge gains an electron less that at which it loses one. It is given only at sites where every carrier is on or beside the defect, and the spin on the Cu changes in both steps with no bond between anions made or broken, so its mean needn't be the difference of the mean levels. A carrier counts as spread if under about half of it lies in a sphere of 15 atoms' volume. So small a cell can't hold a shallow, hydrogen-like state. A state with no unpaired electron is spin-restricted. Each method has its own state of each charge, which is the lowest that it found, except that one with a spread carrier has to be 0.7 eV lower to count, and one with a carrier trapped elsewhere 0.5 eV. Charges that weren't tried can be lower, as the film itself can trap further carriers. A bond is any contact within 0.45 Å of the covalent radii's sum that no third atom bridges at over 80°. Formation energies have the Fermi level at the method's own valence edge, and exchange atoms with fcc Cu. They leave out what the glass itself gained, where undoing the defect shows a gain. If the Cu held all the change, its formal valence would be the charge. An atom's spin or share is that in its Voronoi cell.", "charges_tried": ["+2", "+1", "0", "−1"], "charges_left_out_as_too_large_for_the_cell": ["+3"], "site": "3 of 6", "place_angstrom": [9.76, 9.9, 0.11], "the_host_cells_atoms_by_number_of_bonds_in_r2scan": {"Ge": {"4": 36}, "O": {"2": 72}}, "structure_before_relaxing_made_from_the_r2scan_host": {"lattice_angstrom": [[11.871, 0.337, -0.143], [0.337, 11.503, -0.163], [-0.143, -0.163, 11.832]], "positions_angstrom": {"Ge1": [6.49, 5.72, 2.57], "Ge2": [10.63, 5.95, 10.09], "Ge3": [8.64, 4.11, 6.23], "Ge4": [8.66, 0.97, 2.35], "Ge5": [1.53, 6.76, 9.7], "Ge6": [4.38, 7.47, 6.93], "Ge7": [0.75, 2.35, 8.6], "Ge8": [7.07, 1.89, 9.2], "Ge9": [2.0, 2.02, 1.75], "Ge10": [11.28, 3.76, 1.53], "Ge11": [10.43, 9.79, 6.23], "Ge12": [10.94, 9.11, 3.03], "Ge13": [4.74, 0.14, 9.96], "Ge14": [5.95, 2.52, 6.36], "Ge15": [2.96, 2.74, 10.77], "Ge16": [10.2, 1.43, 7.1], "Ge17": [7.87, 9.61, 2.32], "Ge18": [10.35, 2.69, 4.35], "Ge19": [2.46, -0.08, 8.07], "Ge20": [8.98, 5.79, 0.71], "Ge21": [9.36, 3.16, 10.89], "Ge22": [9.09, 7.11, 7.65], "Ge23": [11.99, 11.28, 1.02], "Ge24": [6.32, 7.17, 9.45], "Ge25": [1.17, 9.81, 10.39], "Ge26": [5.7, 9.36, 11.66], "Ge27": [5.48, 4.32, 10.56], "Ge28": [6.53, 2.87, 1.51], "Ge29": [1.08, 4.96, 7.02], "Ge30": [4.41, 2.28, 3.77], "Ge31": [5.75, 7.99, 4.33], "Ge32": [1.73, 9.08, 6.42], "Ge33": [0.99, 6.77, 4.46], "Ge34": [3.48, 6.62, 2.73], "Ge35": [3.84, 4.47, 5.81], "Ge36": [3.2, 8.12, 0.17], "O37": [11.49, 7.48, 3.33], "O38": [11.06, 1.67, 5.58], "O39": [2.1, 1.61, 7.77], "O40": [6.76, 9.13, 3.55], "O41": [5.52, 8.43, 6.01], "O42": [2.46, 7.19, 1.43], "O43": [9.08, 2.77, 7.31], "O44": [4.82, 8.44, 0.72], "O45": [2.28, 10.72, 6.39], "O46": [10.09, 0.27, 1.73], "O47": [4.38, 3.99, 4.21], "O48": [9.88, 4.24, 5.01], "O49": [7.93, 7.46, 8.9], "O50": [0.08, 3.75, 7.76], "O51": [7.67, 6.58, 1.54], "O52": [3.05, 7.05, 10.5], "O53": [8.33, 4.36, -0.11], "O54": [6.54, 6.42, 4.16], "O55": [0.44, 5.8, 10.69], "O56": [4.79, 3.66, 7.03], "O57": [0.74, 8.33, 9.57], "O58": [7.11, 3.57, 5.57], "O59": [8.68, 1.9, 9.9], "O60": [10.59, 2.71, 0.29], "O61": [4.82, 10.84, 11.33], "O62": [4.43, 10.92, 8.32], "O63": [7.86, 1.84, 1.06], "O64": [2.23, 5.81, 3.68], "O65": [4.19, 7.98, 3.56], "O66": [1.06, 0.57, 1.58], "O67": [0.29, 6.03, 5.89], "O68": [5.19, 6.67, 8.23], "O69": [9.32, 8.48, 6.59], "O70": [6.66, 1.46, 7.54], "O71": [6.44, 0.49, 10.02], "O72": [2.78, 1.84, 3.31], "O73": [0.3, 9.51, 2.17], "O74": [10.33, 5.21, 1.71], "O75": [7.35, 9.62, 0.65], "O76": [1.84, 11.0, 9.33], "O77": [2.95, 8.32, 7.47], "O78": [11.46, 2.91, 3.05], "O79": [10.56, 6.72, 8.52], "O80": [6.13, 5.95, 10.69], "O81": [3.72, 4.3, 10.41], "O82": [9.85, 11.31, 6.92], "O83": [3.98, 1.7, 9.82], "O84": [1.92, 5.91, 8.23], "O85": [11.67, 10.81, 11.13], "O86": [1.7, 8.34, 4.85], "O87": [10.59, 10.02, 4.5], "O88": [3.21, 2.17, 0.51], "O89": [3.9, 6.21, 5.83], "O90": [6.46, 3.53, 9.34], "O91": [1.13, 3.53, 1.41], "O92": [9.57, 6.65, 11.31], "O93": [7.99, 11.25, 2.85], "O94": [11.98, 9.39, 6.93], "O95": [5.69, 3.48, 0.15], "O96": [11.3, 1.53, 8.46], "O97": [8.88, 1.99, 3.73], "O98": [5.07, 1.51, 5.2], "O99": [4.82, 5.72, 2.0], "O100": [5.89, 8.75, 10.04], "O101": [9.41, 8.8, 2.23], "O102": [2.19, 4.01, 6.08], "O103": [1.3, 2.78, 10.2], "O104": [5.44, 1.89, 2.43], "O105": [2.25, 9.48, 11.74], "O106": [10.28, 4.25, 9.87], "O107": [7.13, 4.12, 2.59], "O108": [8.41, 5.7, 6.88], "Cu109": [9.76, 9.9, 0.11]}}, "gap_in_hse06_ev": 5.15, "gap_in_r2scan_ev": 3.84, "levels": [{"charges": "+2/+1", "above_valence_edge_in_hse06_ev": 1.03, "below_conduction_edge_in_hse06_ev": 4.12, "above_valence_edge_in_r2scan_ev": 0.2}, {"charges": "+1/0", "above_valence_edge_in_hse06_ev": 5.0, "below_conduction_edge_in_hse06_ev": 0.15, "above_valence_edge_in_r2scan_ev": 3.88, "notes_on_hse06": ["Here a carrier lies mainly on the film's atoms beyond the defect's first neighbours at charge 0, in a trap that the film has anyway or that the defect made."]}, {"charges": "0/−1", "above_valence_edge_in_hse06_ev": 3.99, "below_conduction_edge_in_hse06_ev": 1.16, "above_valence_edge_in_r2scan_ev": 2.99, "notes_on_hse06": ["Here a carrier lies mainly on the film's atoms beyond the defect's first neighbours at charge 0 and −1, in a trap that the film has anyway or that the defect made."]}, {"charges": "+1/−1", "above_valence_edge_in_hse06_ev": 4.5, "below_conduction_edge_in_hse06_ev": 0.65, "above_valence_edge_in_r2scan_ev": 3.44, "notes_on_hse06": ["Here a carrier lies mainly on the film's atoms beyond the defect's first neighbours at charge −1, in a trap that the film has anyway or that the defect made."]}], "vertical_levels": [{"from_charge": "+2", "to_charge": "+1", "above_valence_edge_in_hse06_ev": 2.07, "below_conduction_edge_in_hse06_ev": 3.08}, {"from_charge": "+1", "to_charge": "+2", "above_valence_edge_in_hse06_ev": -0.09, "below_conduction_edge_in_hse06_ev": 5.24, "notes_on_hse06": ["Here it lies within the valence band."]}], "states_in_hse06": [{"charge": "+2", "unpaired_electrons": 1, "carriers": "on or beside the defect", "lowest_of_the_charges_tried_at_fermi_levels": "below 1.03 eV", "formation_energy_in_r2scan_ev": -1.56, "correction_included_in_hse06_ev": 1.53, "bonds_of_the_added_Cu": "O at 1.93, O at 1.97, O at 2.02 Å", "atoms_with_most_spin": [{"atom": "Cu109", "spin": 0.82}], "unpaired_electrons_tried_in_either_method": [1], "starts": {"HSE06": 2, "r²SCAN": 14}, "largest_force_ev_per_angstrom": 0.018, "relaxed_positions_of_atoms_that_moved_over_0.15_angstrom": {"Ge11": [10.33, 9.76, 6.36], "Ge12": [11.04, 9.15, 3.22], "Ge17": [8.0, 9.48, 2.16], "Ge18": [10.31, 2.51, 4.32], "Ge19": [2.27, -0.12, 8.25], "Ge20": [9.06, 5.8, 0.83], "Ge23": [11.94, 11.34, 1.22], "Ge25": [1.14, 9.66, 10.5], "Ge26": [5.86, 9.31, 11.54], "Ge34": [3.58, 6.74, 2.73], "Ge36": [3.35, 8.15, 0.14], "O39": [2.03, 1.57, 7.93], "O40": [7.18, 8.87, 3.53], "O42": [2.57, 7.33, 1.44], "O44": [4.98, 8.42, 0.64], "O45": [2.12, 10.72, 6.55], "O46": [9.96, 0.3, 1.44], "O48": [9.87, 4.1, 4.86], "O49": [7.97, 7.05, 9.04], "O51": [7.81, 6.64, 1.69], "O53": [8.37, 4.54, -0.14], "O57": [0.67, 8.18, 9.74], "O61": [5.05, 10.83, 11.42], "O62": [4.18, 10.81, 8.59], "O65": [4.35, 8.1, 3.52], "O66": [1.01, 0.6, 1.23], "O69": [9.17, 8.55, 6.83], "O72": [2.76, 1.65, 3.29], "O73": [0.37, 9.86, 2.64], "O75": [7.57, 9.32, 0.48], "O76": [1.46, 10.94, 9.41], "O78": [11.31, 2.6, 2.92], "O80": [5.97, 5.97, 10.72], "O85": [11.6, 10.11, 11.56], "O87": [10.28, 9.84, 4.59], "O92": [9.8, 6.79, 11.5], "O93": [7.88, 11.15, 2.55], "O94": [11.91, 9.25, 6.92], "O97": [8.86, 1.68, 3.81], "O100": [6.01, 8.73, 9.91], "O101": [9.76, 8.99, 1.92], "O105": [2.43, 9.52, 11.66], "O108": [8.6, 5.73, 6.69], "Cu109": [10.55, 8.74, 0.08]}}, {"charge": "+1", "unpaired_electrons": 0, "carriers": "on or beside the defect", "lowest_of_the_charges_tried_at_fermi_levels": "above 1.03 eV and below 4.50 eV", "formation_energy_in_r2scan_ev": -1.35, "correction_included_in_hse06_ev": 0.45, "bonds_of_the_added_Cu": "O at 2.01, O at 2.01 Å", "unpaired_electrons_tried_in_either_method": [0, 2], "starts": {"HSE06": 3, "r²SCAN": 15}, "largest_force_ev_per_angstrom": 0.007, "relaxed_positions_of_atoms_that_moved_over_0.15_angstrom": {"Ge19": [2.35, -0.1, 8.19], "O40": [6.94, 9.05, 3.56], "O46": [9.98, 0.29, 1.46], "O49": [7.96, 7.2, 9.01], "O53": [8.37, 4.53, -0.14], "O62": [4.28, 10.85, 8.48], "O66": [1.0, 0.58, 1.29], "O69": [9.21, 8.54, 6.75], "O72": [2.76, 1.67, 3.27], "O73": [0.31, 9.72, 2.48], "O75": [7.46, 9.44, 0.56], "O76": [1.61, 10.99, 9.38], "O78": [11.38, 2.73, 2.97], "O85": [11.61, 10.26, 11.35], "O87": [10.4, 9.97, 4.59], "O92": [9.76, 6.76, 11.42], "O93": [7.89, 11.24, 2.64], "O97": [8.9, 1.79, 3.76], "O101": [9.56, 8.93, 2.1], "O105": [2.39, 9.48, 11.66], "O108": [8.52, 5.73, 6.75], "Cu109": [10.57, 8.81, -0.24]}}, {"charge": "0", "unpaired_electrons": 1, "carriers": "some trapped elsewhere in the film", "formation_energy_in_r2scan_ev": 2.53, "bonds_of_the_added_Cu": "O at 1.90, O at 1.97 Å", "atoms_with_most_spin": [{"atom": "Ge20", "spin": 0.38, "from_the_added_atom_angstrom": 3.5, "bonds": "O at 1.83, O at 1.87, O at 1.90, O at 1.99 Å"}, {"atom": "O51", "spin": 0.14, "from_the_added_atom_angstrom": 4.4, "bonds": "Ge at 1.74, Ge at 1.90 Å"}], "other_minima": [{"uncorrected_energy_over_this_in_hse06_ev": 0.07, "unpaired_electrons": 1, "carriers": "some spread over the cell"}, {"uncorrected_energy_over_this_in_hse06_ev": 0.09, "unpaired_electrons": 1}], "unpaired_electrons_tried_in_either_method": [1], "starts": {"HSE06": 6, "r²SCAN": 17}, "largest_force_ev_per_angstrom": 0.035, "relaxed_positions_of_atoms_that_moved_over_0.15_angstrom": {"Ge5": [1.68, 6.66, 9.64], "Ge9": [2.04, 1.86, 1.75], "Ge11": [10.35, 9.85, 6.35], "Ge12": [10.85, 9.15, 3.19], "Ge18": [10.45, 2.56, 4.33], "Ge20": [9.14, 6.1, 0.92], "Ge21": [9.33, 3.36, 10.99], "Ge31": [5.63, 8.08, 4.28], "O37": [11.37, 7.52, 3.47], "O41": [5.35, 8.53, 5.94], "O46": [9.97, 0.26, 1.42], "O47": [4.26, 3.9, 4.15], "O48": [9.95, 4.14, 4.89], "O49": [7.98, 7.13, 8.93], "O51": [7.49, 6.75, 1.59], "O53": [8.47, 4.68, -0.01], "O54": [6.36, 6.5, 4.19], "O55": [0.58, 5.68, 10.56], "O59": [8.61, 2.12, 10.0], "O63": [7.94, 2.04, 1.15], "O65": [4.07, 8.06, 3.48], "O66": [1.04, 0.48, 1.34], "O69": [9.22, 8.57, 6.74], "O72": [2.83, 1.57, 3.29], "O73": [0.23, 9.63, 2.41], "O74": [10.58, 5.24, 1.75], "O78": [11.49, 2.68, 2.98], "O80": [5.98, 5.99, 10.68], "O81": [3.65, 4.27, 10.54], "O84": [2.06, 5.83, 8.16], "O85": [11.65, 10.31, 11.27], "O87": [10.45, 10.06, 4.62], "O88": [3.26, 2.02, 0.52], "O91": [1.25, 3.4, 1.47], "O92": [9.88, 6.9, 11.25], "O93": [7.9, 11.28, 2.7], "O97": [9.01, 1.75, 3.81], "O100": [6.03, 8.74, 9.94], "O105": [2.4, 9.47, 11.64], "O107": [7.05, 4.22, 2.68], "O108": [8.56, 5.76, 6.62], "Cu109": [10.72, 8.83, -0.5]}}, {"charge": "−1", "unpaired_electrons": 0, "carriers": "some trapped elsewhere in the film", "lowest_of_the_charges_tried_at_fermi_levels": "above 4.50 eV", "formation_energy_in_r2scan_ev": 5.52, "correction_included_in_hse06_ev": 0.2, "bonds_of_the_added_Cu": "O at 1.89, O at 1.98 Å", "trapped_pairs": [{"what": "a pair of electrons", "mainly_on": [{"atom": "Ge20", "share": 0.45, "from_the_added_atom_angstrom": 3.5, "bonds": "O at 1.88, O at 1.94, O at 2.07 Å"}, {"atom": "O74", "share": 0.1, "from_the_added_atom_angstrom": 4.1, "bonds": "Ge at 1.70, Ge at 1.88 Å"}]}], "other_minima": [{"uncorrected_energy_over_this_in_hse06_ev": 0.07, "unpaired_electrons": 0}], "unpaired_electrons_tried_in_either_method": [0], "starts": {"HSE06": 2, "r²SCAN": 19}, "largest_force_ev_per_angstrom": 0.025, "relaxed_positions_of_atoms_that_moved_over_0.15_angstrom": {"Ge1": [6.33, 6.2, 2.67], "Ge3": [8.75, 4.15, 5.97], "Ge4": [8.57, 0.82, 2.37], "Ge5": [1.61, 6.65, 9.65], "Ge6": [4.18, 7.46, 6.97], "Ge9": [2.18, 1.65, 1.71], "Ge10": [11.55, 3.59, 1.38], "Ge11": [10.27, 9.86, 6.35], "Ge12": [10.74, 9.09, 3.17], "Ge17": [7.59, 9.33, 2.29], "Ge18": [10.44, 2.48, 4.23], "Ge20": [9.34, 6.01, 1.08], "Ge21": [9.39, 3.29, 10.97], "Ge23": [11.87, 11.18, 1.1], "Ge26": [5.79, 9.32, 11.5], "Ge28": [6.77, 3.24, 1.66], "Ge31": [5.55, 8.25, 4.45], "Ge32": [1.55, 9.07, 6.49], "Ge33": [0.85, 6.76, 4.51], "Ge34": [3.35, 6.8, 2.75], "O37": [11.28, 7.46, 3.48], "O40": [6.64, 9.41, 3.81], "O41": [5.18, 8.6, 6.12], "O42": [2.41, 7.35, 1.38], "O43": [9.18, 2.92, 7.17], "O44": [4.86, 8.46, 0.57], "O46": [9.96, 0.3, 1.45], "O47": [4.2, 3.94, 4.15], "O48": [9.92, 4.08, 4.68], "O49": [7.89, 6.86, 8.82], "O51": [7.04, 7.57, 1.91], "O53": [8.57, 4.54, 0.07], "O54": [6.21, 6.61, 4.38], "O55": [0.54, 5.62, 10.54], "O56": [4.87, 3.8, 6.93], "O58": [7.17, 3.63, 5.44], "O59": [8.62, 2.07, 9.97], "O60": [10.8, 2.68, 0.09], "O61": [4.84, 10.74, 11.13], "O63": [8.11, 2.18, 1.36], "O64": [2.09, 5.93, 3.63], "O65": [4.02, 8.19, 3.56], "O66": [1.08, 0.33, 1.44], "O69": [9.13, 8.62, 6.85], "O70": [6.78, 1.65, 7.53], "O72": [3.05, 1.45, 3.21], "O73": [0.15, 9.54, 2.41], "O74": [11.01, 5.2, 1.35], "O75": [7.35, 9.76, 0.56], "O76": [1.64, 10.94, 9.28], "O77": [2.74, 8.29, 7.54], "O78": [11.47, 2.62, 2.87], "O80": [5.96, 5.97, 10.74], "O81": [3.66, 4.21, 10.64], "O82": [9.78, 11.44, 6.95], "O84": [2.03, 5.83, 8.18], "O85": [11.58, 10.31, 11.26], "O86": [1.5, 8.34, 4.93], "O87": [10.41, 10.0, 4.63], "O88": [3.33, 1.77, 0.4], "O89": [3.7, 6.23, 5.83], "O90": [6.32, 3.58, 9.39], "O91": [1.42, 3.2, 1.45], "O92": [9.87, 6.88, 11.25], "O93": [7.81, 11.12, 2.64], "O94": [11.82, 9.43, 7.03], "O95": [5.84, 3.5, 0.24], "O97": [9.05, 1.51, 3.91], "O99": [4.67, 5.86, 2.12], "O100": [6.12, 8.69, 9.9], "O103": [1.31, 2.65, 10.28], "O104": [5.73, 2.17, 2.57], "O105": [2.34, 9.49, 11.6], "O107": [7.18, 4.69, 2.53], "O108": [8.73, 5.82, 6.41], "Cu109": [10.66, 8.81, -0.49]}}]}